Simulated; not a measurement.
{"material": "amorphous As₁₀Se₉₀", "nominal_atomic_percent": {"As": 10.0, "Se": 90.0}, "how_its_cells_were_made": "A learned potential (a NEP) cooled 6 melts of about 100 atoms (starting temperature 1200 K) at 0.7 K/ps, under 0.3 GPa, and another, PET-MAD, annealed them. VASP, in r²SCAN+rVV10 without spin, then relaxed each glass's atoms and volume at 0 K. The melts were cooled under a load, which was chosen to bring six trial glasses near their measured densities. So fast a quench leaves more disorder than a real glass has, and the composition may really crystallise or unmix.", "cell": "Number 1 of 6. One cell's values scatter about the glass's.", "atoms_in_the_cell": {"As": 10, "Se": 90}, "structure": {"method": "A learned potential's quench, last relaxed in r²SCAN+rVV10 by our DFT code.", "cubic_cell_side_angstrom": 14.422, "positions_angstrom": {"As": [[1.81, 5.91, 12.46], [11.12, 3.58, 10.32], [9.54, 7.47, 8.29], [7.38, 11.57, 3.83], [13.83, 2.19, 2.09], [0.64, 12.06, 11.87], [13.49, 3.1, 7.71], [12.95, 2.34, 13.27], [4.53, 11.84, 11.29], [8.17, 6.97, 0.38]], "Se": [[5.05, 10.95, 3.57], [4.79, 1.37, 0.26], [1.95, 0.94, 5.59], [3.63, 2.45, 3.55], [8.5, 5.27, 10.9], [12.5, 11.46, 8.67], [3.13, 8.92, 11.58], [10.49, 3.96, 2.73], [11.81, 5.96, 10.48], [6.65, 7.16, 5.97], [6.9, 0.62, 0.98], [7.44, 11.47, 6.28], [8.63, 9.29, 9.6], [4.09, 14.4, 5.77], [3.25, 0.78, 1.97], [8.19, 0.36, 4.26], [2.31, 12.03, 10.14], [14.01, 12.45, 2.06], [11.36, 4.08, 7.07], [8.08, 9.37, 3.08], [14.11, 14.03, 10.88], [13.8, 9.38, 13.19], [5.66, 6.65, 2.52], [4.06, 6.76, 12.06], [11.75, 9.67, 12.06], [9.86, 13.65, 3.0], [11.97, 12.25, 0.88], [1.47, 13.4, 13.69], [9.02, 11.9, 12.35], [4.45, 14.2, 10.73], [6.6, 5.45, 4.4], [10.51, 6.3, 2.54], [1.18, 9.65, 6.67], [5.46, 4.89, 1.08], [10.89, 3.44, 12.73], [8.89, 7.91, 6.01], [2.26, 3.63, 7.49], [12.55, 3.45, 3.75], [13.13, 0.8, 6.91], [3.24, 12.12, 0.17], [1.29, 8.36, 10.25], [3.56, 3.27, 10.86], [2.35, 4.24, 2.61], [2.75, 11.37, 6.53], [7.72, 4.6, 0.25], [13.1, 12.43, 4.24], [10.56, 6.73, 0.22], [7.48, 7.93, 12.71], [13.41, 2.78, 10.12], [9.28, 12.46, 10.14], [4.54, 10.06, 5.7], [2.72, 4.94, 9.4], [5.8, 9.14, 13.88], [9.39, 12.69, 6.74], [2.74, 5.77, 4.46], [6.85, 12.69, 13.06], [12.68, 7.37, 6.95], [10.42, 0.16, 10.34], [13.52, 6.26, 8.94], [1.5, 6.83, 0.25], [2.2, 8.08, 8.08], [8.55, 1.76, 7.91], [12.15, 9.35, 9.76], [0.81, 0.0, 7.55], [14.33, 9.26, 3.18], [5.12, 0.96, 7.65], [7.89, 5.77, 8.65], [0.13, 6.38, 5.69], [3.94, 4.56, 6.05], [11.98, 14.05, 11.96], [11.34, 9.98, 1.11], [6.23, 4.32, 11.15], [2.23, 9.54, 2.84], [7.63, 2.05, 2.75], [5.67, 11.37, 9.19], [13.65, 7.16, 14.22], [6.7, 0.6, 10.75], [6.54, 2.76, 7.13], [11.29, 11.2, 6.71], [2.16, 3.51, 12.8], [13.94, 6.95, 3.51], [11.86, 14.41, 4.07], [2.52, 9.9, 0.51], [10.42, 9.64, 3.26], [14.12, 3.88, 0.39], [6.82, 11.07, 0.36], [12.09, 1.17, 0.77], [10.12, 2.25, 6.25], [6.85, 2.37, 12.31], [6.26, 9.11, 9.31]]}}, "density": {"method": "The volume that VASP's r²SCAN+rVV10 gave after the learned potential's quench.", "known_error": "It was about 4% under the measured density in 32 chalcogenide glasses and films.", "g_per_cm3": 4.35}, "thermal_conductivity": {"method": "Calculated by the harmonic theory of Allen and Feldman, in r²SCAN+rVV10 without spin, by our plane-wave PAW DFT code. That relaxed the cell's atoms again at its volume, to 0.003 eV/Å, and found its force constants by perturbation theory, at 300 eV and Γ. They were interpolated to 4×4×4 wavevectors, with the long-ranged forces of the Born charges. A mode's diffusivity sums its couplings to the others by the heat flux, and we gave that sum's delta function a Gaussian's standard deviation of 0.34 meV, which is four spacings of the lower half of the modes. The modes have Bose–Einstein statistics, and the structure is frozen at every temperature. Anharmonicity, the long free paths of sound waves, any electrons' heat and a film's interfaces are left out.", "known_error": "It usually reads low, and it failed its check on changes. For about 35 chalcogenide glasses and films at room temperature, it gave a median of about 0.75 of the measured value, and 0.6 to 1.15 for eight in ten. Most bulk selenides read about 0.7, as did Ge₂Sb₂Te₅, the best-measured film, while one laboratory's films and two Te-rich glasses mostly read high. It followed the changes among bulk Ge–Ga–Se glasses, but among like tellurides it did worse than assuming none. Other temperatures are unchecked, and many such glasses soften or crystallise below 600 K.", "at_300_k_w_per_m_k": 0.151, "along_x_y_and_z_at_300_k_w_per_m_k": [0.15, 0.144, 0.159], "by_temperature_w_per_m_k": {"100 K": 0.139, "150 K": 0.146, "200 K": 0.149, "250 K": 0.15, "300 K": 0.151, "400 K": 0.152, "500 K": 0.153, "600 K": 0.153}}, "dielectric_response": {"method": "Perturbation theory in r²SCAN+rVV10 by our DFT code, on one shifted k-point, with the ions' part from the harmonic modes at Γ. One soft mode can dominate that part in a cell.", "known_error": "These weren't checked against measurements, and defect levels in a quenched cell's gap can inflate them. In 99 chalcogenide cells the electronic constant was a median 6% above that of a method in VASP, and the static one 9%.", "electronic_dielectric_constant": 8.21, "static_dielectric_constant": 10.6, "mean_born_charges_e": {"As": 1.91, "Se": -0.21}}, "run_times": ["r²SCAN+rVV10 relaxation, perturbation theory with a field and Allen–Feldman sums in our DFT code (100 atoms): 1,100 s on 16 vCPUs (AMD EPYC)."]}